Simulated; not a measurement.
{"formula": "PaO2Cl", "space_group": "Cmcm", "property": "one free layer's structure and bands, and the energy to peel it off the crystal", "method": {"name": "r²SCAN+rVV10, with HSE06 for the gap that is marked so", "program": "dft", "known_error": "In our tests its exfoliation energies lay within the wide scatter of measurements for three crystals and 35% under the one measurement for a fourth, the gaps of 11 monolayers were on average a fifth narrower than tunnelling spectra give on a substrate (which itself narrows them), and the ionisation energies of three dichalcogenides were within 0.15 eV of the usual values on a substrate, so that with the narrow gaps their affinities came out 0.4 to 0.6 eV too large, while wide-gap BN's ionisation energy was 1.5 eV too small. Those tests were all without HSE06."}, "notes": ["X lies along the layer's a, and Y along its b.", "The layer's other figures leave out spin–orbit coupling.", "The shortest contact between the crystal's layers is Cl–Cl.", "The layer was relaxed with about 14 Å of vacuum between its images, keeping its symmetry, and wasn't tested for distortions or unstable vibrations. Its cell is converged to about 0.3% by its stress, with any steps made between relaxations in fixed cells.", "The space group and the ground state are the bulk crystal's, as are the sizes of the errors in the later notes, though their warnings about the method hold for the layer too.", "The remaining notes are on the crystal's structure and ground state.", "Few compounds of Pa have been made, so a missing competing phase is likelier than usual.", "Where empty 5f levels set the gap, that in r²SCAN+rVV10 can be far narrower than a hybrid functional's, and we haven't tested it against measurement.", "With spin–orbit coupling a gap in r²SCAN+rVV10 is usually too narrow, so it needn't be nearer the real one than the gap without."], "caution": "Some of these results are doubtful; see the notes after them.", "values": {"exfoliation_energy_meV_per_Å2": 14.4, "exfoliation_energy_meV_per_atom": 30, "layer_band_gap_eV": 3.05, "layer_gap_is_direct": null, "layer_least_direct_gap_eV": 3.14, "layer_least_direct_gap_at": "Γ", "layer_band_gap_hse06_eV": 4.48, "layer_band_gap_with_spin_orbit_eV": 2.57, "layer_ionisation_energy_eV": 8.21, "layer_electron_affinity_eV": 5.16, "layer_magnetic_order": "none", "layer_thickness_between_outermost_nuclei_Å": 7.24, "layer_strain_when_freed_percent": {"least": -0.4, "greatest": 0.0}, "layer_spacing_in_the_crystal_Å": 9.36, "shortest_contact_between_layers_Å": 3.61}, "structure": {"free_layer": {"layer_group_in_its_standard_setting": "pmma", "cell": {"a": 3.992, "b": 4.165, "gamma": 90.0}, "columns": ["element", "x", "y", "height_Å"], "atoms": [["Pa", 0.75, 0.0, -1.607], ["Pa", 0.25, 0.0, 1.607], ["O", 0.75, 0.5, -1.617], ["O", 0.25, 0.0, -0.715], ["O", 0.75, 0.0, 0.715], ["O", 0.25, 0.5, 1.617], ["Cl", 0.25, 0.0, -3.618], ["Cl", 0.75, 0.0, 3.618]], "relaxed_in": "r²SCAN+rVV10"}, "bulk_crystal": {"cell": {"a": 4.166, "b": 18.718, "c": 4.006}, "sites": [["Pa", "4c", 0, 0.0855, 0.25], ["O", "4c", 0, 0.5863, 0.25], ["O", "4c", 0, 0.962, 0.25], ["Cl", "4c", 0, 0.8076, 0.25]], "relaxed_in": "r²SCAN+rVV10", "starting_structure": "a guess, made by putting other elements into another crystal's structure, and relaxing or resizing it with learned potentials"}}, "ground_state": {"method": "r²SCAN+rVV10", "program": "dft", "energy_above_hull_meV_per_atom": 0, "magnetic_order": "none"}, "notes_on_the_results": {"notes": ["The layer's gap comes out indirect, with its valence top at Γ and its conduction bottom at Y, but by under 0.1 eV, too little for the method to settle.", "In HSE06, by the DFT code, at the same positions and without spin–orbit coupling, the layer's gap is 4.48 eV, indirect by 0.11 eV. Spin–orbit coupling, which is left out, may narrow this gap, as it does those of UO₃'s forms by 0.4 to 1.0 eV (Wei et al., 2025). Without it, HSE06's gaps for four of those are 0.3 to 1.3 eV wider than the measured ones. The crystal's gap in HSE06 is 4.36 eV.", "In the DFT code's r²SCAN+rVV10, the layer's gap is 2.57 eV with spin–orbit coupling and 3.05 eV without."]}, "run_times": {"this_property": ["r²SCAN+rVV10 single point, 6 runs (8 atoms): from 7 s (108 k-points) to 14 s (36 k-points, cell with vacuum) on 4 vCPUs (AMD EPYC), summing to 58 s.", "r²SCAN+rVV10 relaxation in a fixed cell, 4 runs (8 atoms, 36 k-points, cell with vacuum): from 10 s to 12 s (both of those: 5 steps) on 4 vCPUs (AMD EPYC), summing to 44 s.", "r²SCAN+rVV10 single point with band energies, 2 runs (8 atoms, bands at 60 k-points): 7 s (30 k-points) and 11 s (36 k-points, cell with vacuum) on 16 vCPUs (AMD EPYC).", "r²SCAN+rVV10 single point with band energies, 4 runs (8 atoms): from 8 s (30 k-points, bands at 13 k-points) to 14 s (36 k-points, bands at 13 k-points, cell with vacuum) on 4 vCPUs (AMD EPYC), summing to 47 s.", "HSE06 single point with band energies, 2 runs (8 atoms): 50 s (60 k-points, bands at 4 k-points) and 69 s (25 k-points, bands at 7 k-points, cell with vacuum) on 16 vCPUs (AMD EPYC).", "r²SCAN+rVV10+SOC single point with band energies, 2 runs (8 atoms, 25 k-points, cell with vacuum): 9 s (bands at 14 k-points) and 9 s (with a search for the band edges over many further k-points) on 16 vCPUs (AMD EPYC).", "Together these used 51 vCPU-minutes."]}}